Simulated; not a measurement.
{"formula": "C6H4CaN2O5", "space_group": "P2_1/c", "property": "effective masses", "method": {"name": "r²SCAN+rVV10 without spin–orbit coupling or phonons, as the bare bands' conductivity masses, averaged over each edge's carriers at 300 K", "program": "The DFT code and BoltzTraP2 26.3.1", "known_error": "We have no test on bands as narrow as its holes', whose masses depend strongly on the functional, and whose real carriers often hop as small polarons, while in our tests the electrons' masses of 12 semiconductors were 8% off HSE06's."}, "notes": ["A carrier's mass is the harmonic mean over directions.", "The distance to the next band is the least at one k-point, among the states within 0.1 eV of the edge.", "Coordinates of k are in the reciprocal axes of the conventional cell.", "The remaining notes are on the crystal's structure and ground state.", "The gap in r²SCAN+rVV10 is typically 20 to 30% too narrow, by our tests."], "structure": {"cell": {"a": 6.744, "b": 12.01, "c": 10.282, "beta": 113.39}, "sites": [["Ca", "4e", 0.1394, 0.0847, 0.4028], ["C", "4e", 0.0654, 0.6866, 0.7729], ["C", "4e", 0.1602, 0.73, 0.3923], ["C", "4e", 0.2037, 0.5456, 0.456], ["C", "4e", 0.2992, 0.7408, 0.0303], ["C", "4e", 0.349, 0.5748, 0.591], ["C", "4e", 0.351, 0.6228, 0.0843], ["O", "4e", 0.0573, 0.2251, 0.8454], ["O", "4e", 0.1222, 0.5873, 0.7986], ["O", "4e", 0.1976, 0.5621, 0.0836], ["O", "4e", 0.2966, 0.1992, 0.6045], ["O", "4e", 0.4556, 0.0945, 0.3675], ["N", "4e", 0.1132, 0.6231, 0.3575], ["N", "4e", 0.3966, 0.6809, 0.6268], ["H", "4e", 0.1594, 0.0403, 0.9248], ["H", "4e", 0.2632, 0.2251, 0.0727], ["H", "4e", 0.406, 0.2, 0.7035], ["H", "4e", 0.4261, 0.5132, 0.6729]], "relaxed_in": "r²SCAN+rVV10", "starting_structure": "a measured one from the Crystallography Open Database"}, "values": {"electron_mass_mₑ": 2.9, "electron_masses_by_direction_mₑ": {"at 12° from c": 2.1, "along b": 3.5, "at 12° from the normal to the bc plane": 3.6}, "electron_density_of_states_mass_mₑ": 2.6, "effective_density_of_conduction_states_at_300_K_per_cm3": 1.1e+20, "conduction_bottom_at": "zone-boundary point k = (0.5, 0, 0)", "distance_to_the_next_conduction_band_eV": 0.0, "hole_mass_mₑ": 7.1, "hole_masses_by_direction_mₑ": {"along b": 4.0, "at 8° from [101]": 8.7, "at 17° from [10−1]": 17}, "hole_density_of_states_mass_mₑ": 6.5, "effective_density_of_valence_states_at_300_K_per_cm3": 4.1e+20, "valence_top_at": "zone-boundary point k = (0.5, 0, 0)", "distance_to_the_next_valence_band_eV": 0.0}, "ground_state": {"method": "r²SCAN+rVV10", "program": "dft", "energy_above_hull_meV_per_atom": 193, "magnetic_order": "none"}, "run_times": {"this_property": ["r²SCAN+rVV10 single point with band energies, 7 runs (72 atoms, 12 k-points): from 6 s (bands at 1 k-point) to 99 s (bands at 320 k-points) on 16 vCPUs (AMD EPYC), summing to 6.1 min.", "BoltzTraP2, band interpolation and Boltzmann transport (72 atoms, 14 bands, 383 irreducible k-points): 16 s on 4 vCPUs (AMD EPYC).", "Together these used 99 vCPU-minutes."]}}